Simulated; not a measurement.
{"material": "amorphous Hf₅₇Al₃₈Ti₅ oxide", "family": "amorphous high-κ oxides", "design": {"base": "Hf", "second": "Al", "second_percent": 38, "third": "Ti", "third_percent": 5, "fourth": null, "fourth_percent": 0, "nitrogen": 0}, "nominal_atomic_percent": {"Al": 13.52, "Hf": 20.28, "O": 64.41, "Ti": 1.78}, "method": "One cell of this glass, which learned potentials quenched from the melt and DFT then relaxed. One cell's values scatter about the glass's. Springs kept the hot anions from pairing. So fast a quench leaves more disorder than a real glass has, and the composition may really crystallise or unmix. VASP then calculated the cells in r²SCAN+rVV10 at one k-point, without spin. A cell counts as relaxed if no force is over 0.15 eV/Å. A learned potential proposes how the ions follow a strain or a field, and directions in which it slides are pinned. That can leave one cell's modulus a fifth too high. The moduli are Voigt's averages, an upper bound. Neighbours are counted within 1.32 times the cation's usual distance to its three nearest anions, and their means are over the cations. The mean bond length averages each kind of bond's median. The formation energy is from the elements' crystals and molecules, whose runs had their own cutoff and k-meshes, with no correction. The electrons' responses are plain r²SCAN's. The spectrum is of independent electrons on a finer mesh, with the empty bands raised by HSE06's shift. Tauc's line is fitted where α is 30,000 to 200,000 per cm, and no gap is given where it ends well below the cells' lowest transitions. The index is at 633 nm, from ε∞ in a finite field, with that spectrum's dispersion.", "check_against_measurements": {"summary": "Against measurements on dense films and bulk glasses of oxides and oxynitrides, this method's mean error, and its root-mean-square error in a change, were: density 1% low and 5% (45 cases); Young's modulus 18% low and 21% (29 cases); index 1% high and 3% (34 cases); dielectric constant κ 3% low and 37% (76 cases); Tauc gap 13% low and 23% (31 cases, and 1 with no value). Over amorphous materials of all sorts, they were 1% high and 2% for 50 bond lengths, and 1% high and 13% for 53 coordination numbers. No formation energy or thermal conductivity was compared.", "properties": {"density": {"bar": "met", "least_change_taken_as_resolved": "12%"}, "Young's modulus": {"bar": "missed, with an error in a change of 21% (23% among films), against a bar of 11% and 64% for predicting no change", "least_change_taken_as_resolved": "26%"}, "refractive index": {"bar": "missed, with an error in a change of 4.1% among films, against a bar of 3.5% and 19% for predicting no change", "least_change_taken_as_resolved": "7%"}, "dielectric constant κ": {"bar": "missed, with an error in a change of 37% (45% among films), against a bar of 15% and 90% for predicting no change", "least_change_taken_as_resolved": "57%"}, "Tauc gap": {"bar": "missed, with an error in a change of 23%, against a bar of 9% and 39% for predicting no change", "least_change_taken_as_resolved": "26%"}, "mean bond length": {"bar": "missed, with an error in a change of 2.7% among films, against a bar of 2% and 22% for predicting no change", "least_change_taken_as_resolved": "4%"}, "mean coordination number": {"bar": "missed, with an error in a change of 13% (15% among films), against a bar of 10% and 69% for predicting no change", "least_change_taken_as_resolved": "17%"}}}, "atoms_in_the_cell": {"Al": 14, "Hf": 21, "O": 67, "Ti": 2}, "density_g_per_cm3": 7.247, "youngs_modulus_gpa": 150.637, "mean_coordination": 5.865, "mean_bond_length_angstrom": 2.008, "formation_energy_ev_per_atom": -3.509, "bulk_modulus_gpa": 131.918, "shear_modulus_gpa": 57.509, "failures": [], "structure_from_the_learned_potential": {"cubic_cell_side_angstrom": 10.692, "positions_angstrom": {"Al": [[2.755, 4.722, 8.359], [4.852, 10.15, 1.764], [6.203, 3.089, 1.775], [1.292, 7.034, 9.03], [5.983, 4.677, 10.078], [10.077, 0.688, 9.644], [7.281, 5.588, 2.203], [1.372, 1.662, 7.311], [4.615, 6.59, 8.869], [8.621, 7.918, 1.943], [10.306, 6.075, 0.81], [4.322, 1.747, 7.159], [6.17, 0.631, 4.788], [5.251, 7.628, 3.31]], "Hf": [[3.213, 2.039, 3.034], [1.813, 4.089, 5.164], [9.141, 0.929, 1.838], [8.791, 3.17, 4.257], [6.003, 8.472, 7.059], [3.504, 9.883, 5.007], [3.136, 9.745, 8.736], [9.195, 8.621, 9.404], [6.658, 1.332, 9.966], [0.236, 6.482, 3.702], [3.672, 6.738, 5.556], [7.885, 8.631, 4.52], [0.399, 0.059, 4.323], [3.445, 2.454, 9.975], [0.207, 8.814, 6.673], [9.081, 6.104, 6.268], [7.474, 3.271, 7.361], [0.687, 3.381, 1.348], [1.574, 10.37, 0.722], [5.606, 3.889, 4.763], [10.651, 3.974, 8.732]], "O": [[7.363, 10.38, 5.743], [4.877, 1.118, 8.779], [9.616, 2.916, 2.329], [2.612, 2.659, 1.19], [3.036, 5.164, 6.607], [6.955, 7.206, 2.856], [0.221, 0.635, 6.308], [6.857, 2.198, 4.58], [5.227, 2.521, 0.289], [4.848, 0.546, 5.932], [5.541, 3.097, 6.719], [9.594, 10.168, 8.04], [7.268, 4.149, 3.186], [0.203, 7.014, 5.777], [2.928, 6.452, 9.153], [3.261, 0.22, 1.797], [5.135, 8.401, 1.618], [4.479, 4.575, 9.165], [9.584, 9.534, 5.289], [0.057, 1.498, 0.518], [5.843, 8.591, 4.847], [7.95, 8.365, 0.341], [1.886, 3.821, 9.777], [3.621, 8.163, 3.903], [0.307, 10.487, 2.358], [5.207, 6.627, 7.174], [2.114, 5.953, 4.372], [7.532, 4.577, 5.679], [0.958, 5.538, 8.11], [7.621, 7.517, 6.33], [8.5, 0.515, 10.419], [7.055, 3.443, 9.371], [10.22, 4.691, 4.677], [10.646, 9.798, 10.252], [0.082, 1.901, 8.603], [2.679, 0.391, 7.173], [1.514, 9.182, 5.125], [0.691, 5.314, 2.014], [8.96, 2.389, 6.222], [0.881, 3.27, 6.681], [2.407, 0.711, 9.828], [2.333, 0.718, 4.319], [4.938, 3.07, 2.955], [5.029, 5.923, 4.301], [3.004, 2.746, 7.9], [10.195, 4.427, 10.621], [9.346, 1.156, 3.984], [3.852, 8.665, 6.605], [3.579, 3.112, 4.932], [1.559, 8.576, 8.143], [7.631, 1.289, 7.979], [8.654, 6.134, 1.362], [5.156, 0.097, 3.423], [6.023, 6.531, 9.952], [5.784, 10.34, 0.218], [1.46, 3.054, 3.374], [10.41, 7.665, 2.128], [4.795, 8.511, 8.962], [7.292, 1.751, 1.486], [8.98, 4.69, 7.804], [9.659, 7.53, 7.801], [8.324, 9.542, 2.732], [2.568, 8.961, 10.513], [8.98, 6.937, 4.239], [7.185, 8.887, 8.751], [6.202, 4.751, 1.103], [10.632, 7.15, 10.155]], "Ti": [[8.883, 0.567, 6.605], [6.174, 8.475, 10.446]]}}, "structure_relaxed_by_dft": {"cubic_cell_side_angstrom": 10.665, "positions_angstrom": {"Al": [[2.739, 4.705, 8.326], [4.845, 10.112, 1.768], [6.193, 3.087, 1.774], [1.295, 7.024, 9.015], [5.962, 4.661, 10.058], [10.048, 0.678, 9.614], [7.252, 5.582, 2.207], [1.366, 1.661, 7.298], [4.61, 6.563, 8.829], [8.605, 7.901, 1.937], [10.282, 6.053, 0.806], [4.308, 1.747, 7.135], [6.16, 0.63, 4.786], [5.226, 7.601, 3.305]], "Hf": [[3.21, 2.031, 3.022], [1.793, 4.084, 5.144], [9.107, 0.901, 1.835], [8.772, 3.166, 4.248], [6.0, 8.477, 7.03], [3.493, 9.864, 5.001], [3.136, 9.722, 8.704], [9.169, 8.608, 9.386], [6.646, 1.325, 9.939], [0.256, 6.487, 3.685], [3.657, 6.733, 5.552], [7.861, 8.602, 4.51], [0.4, 0.062, 4.303], [3.435, 2.456, 9.949], [0.204, 8.791, 6.652], [9.069, 6.088, 6.252], [7.454, 3.268, 7.342], [0.669, 3.362, 1.353], [1.577, 10.348, 0.713], [5.581, 3.889, 4.759], [10.621, 3.968, 8.703]], "O": [[7.334, 10.338, 5.746], [4.856, 1.104, 8.757], [9.584, 2.896, 2.33], [2.592, 2.627, 1.178], [3.032, 5.14, 6.58], [6.949, 7.204, 2.872], [0.22, 0.639, 6.287], [6.841, 2.197, 4.591], [5.212, 2.52, 0.293], [4.847, 0.531, 5.937], [5.518, 3.095, 6.711], [9.571, 10.154, 8.016], [7.246, 4.136, 3.18], [0.221, 6.988, 5.765], [2.926, 6.434, 9.121], [3.261, 0.213, 1.798], [5.131, 8.365, 1.618], [4.464, 4.55, 9.138], [9.556, 9.516, 5.273], [0.046, 1.486, 0.513], [5.812, 8.569, 4.845], [7.926, 8.326, 0.34], [1.876, 3.82, 9.75], [3.605, 8.146, 3.892], [0.302, 10.462, 2.344], [5.198, 6.62, 7.137], [2.122, 5.934, 4.347], [7.515, 4.568, 5.662], [0.949, 5.536, 8.079], [7.603, 7.502, 6.308], [8.475, 0.459, 10.39], [7.035, 3.426, 9.353], [10.207, 4.68, 4.673], [10.643, 9.767, 10.207], [0.08, 1.896, 8.587], [2.666, 0.388, 7.136], [1.508, 9.15, 5.098], [0.685, 5.295, 2.014], [8.946, 2.395, 6.209], [0.87, 3.271, 6.676], [2.389, 0.71, 9.785], [2.329, 0.714, 4.302], [4.927, 3.066, 2.951], [5.016, 5.907, 4.278], [2.986, 2.736, 7.877], [10.158, 4.412, 10.597], [9.316, 1.15, 3.99], [3.825, 8.645, 6.603], [3.561, 3.086, 4.926], [1.556, 8.552, 8.118], [7.613, 1.29, 7.966], [8.639, 6.113, 1.382], [5.148, 0.091, 3.424], [6.012, 6.507, 9.912], [5.763, 10.31, 0.225], [1.442, 3.023, 3.369], [10.394, 7.666, 2.114], [4.793, 8.492, 8.934], [7.277, 1.751, 1.457], [8.947, 4.686, 7.794], [9.626, 7.519, 7.776], [8.307, 9.537, 2.717], [2.58, 8.93, 10.481], [8.976, 6.928, 4.226], [7.168, 8.893, 8.726], [6.176, 4.75, 1.106], [10.602, 7.131, 10.13]], "Ti": [[8.868, 0.575, 6.579], [6.155, 8.457, 10.408]]}}, "run_times": ["melt and quench on the learned potential PET-MAD-S 1.6 (with VASP's single points, to correct its pressure), 6 runs (101 to 104 atoms): 6,674 to 10,040 s each on 4 vCPUs (AMD EPYC).", "r²SCAN+rVV10 relaxation in VASP, 6 runs (101 to 104 atoms): 295 to 1,325 s each on 16 vCPUs (AMD EPYC).", "r²SCAN response to a field in VASP, 4 runs (101 to 104 atoms): 1,362 to 1,843 s each on 16 vCPUs (AMD EPYC).", "r²SCAN+rVV10 force constants in VASP, 4 runs (101 to 104 atoms): 742 to 1,242 s each on 16 vCPUs (AMD EPYC, Intel Xeon).", "r²SCAN+rVV10 elastic constants in VASP, 6 runs (101 to 104 atoms): 1,082 to 2,676 s each on 16 vCPUs (AMD EPYC, Intel Xeon).", "HSE06 levels in VASP, 4 runs (101 to 104 atoms): 173 to 279 s each on 16 vCPUs (AMD EPYC).", "r²SCAN optical spectrum in VASP, 4 runs (101 to 104 atoms): 708 to 908 s each on 16 vCPUs (AMD EPYC, Intel Xeon)."]}